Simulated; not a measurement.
{"formula": "ZrFeAs2", "space_group": "P4/nmm", "property": "altermagnetism and spin splitting", "method": {"name": "r²SCAN", "program": "dft", "known_error": "Its classing of a given order agreed with a second analysis for all 137 antiferromagnets in our tests, so it is as sure as the calculated order and structure."}, "notes": ["These values belong to the calculated collinear order, which may well not be the real one, and another order would have others.", "The remaining notes are on the crystal's structure and ground state.", "r²SCAN puts the magnetic metals Cr, Fe and Co too low in energy beside many of their compounds, so one that has been made can seem unstable, most of all where that element is among its competing phases.", "In square sheets of Fe in tetrahedra, r²SCAN gives moments that are too large, and often a gap. Real crystals with such sheets are mostly metals, with smaller moments or, as in FeSe and LiFeAs, no magnetic order.", "r²SCAN can give a metal moments that are too large, or that the real one lacks, and can choose the wrong order."], "structure": {"origin_choice": 2, "cell": {"a": 3.743, "c": 9.641}, "sites": [["Zr", "2c", 0.25, 0.25, 0.2778], ["Fe", "2a", 0.75, 0.25, 0], ["As", "2b", 0.75, 0.25, 0.5], ["As", "2c", 0.25, 0.25, 0.824]], "relaxed_in": "r²SCAN", "starting_structure": "a calculated one from the Alexandria database"}, "values": {"is_altermagnet": false, "largest_spin_moment_within_a_sphere_μB": 2.83}, "ground_state": {"method": "r²SCAN", "program": "dft", "energy_above_hull_meV_per_atom": 35, "magnetic_order": "antiferromagnetic"}, "notes_on_the_results": {"notes": ["In the calculated order, spins are parallel out to 9.54 Å, and opposed in all of the Fe–Fe pairs at 9.64 Å and in all at 10.00 Å. The real crystal's pattern can be another.", "It isn't an altermagnet, since a translation takes one spin's atoms to the other's, which makes the two spins' bands the same at every k-point. None of the orders that were searched is one."]}}